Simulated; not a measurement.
{"formula": "C14H20N2O3", "space_group": "C2", "property": "refractive index and optical absorption", "method": {"name": "r²SCAN+rVV10 by independent particles, moved to HSE06's gap, without excitons, local fields, phonons or spin–orbit coupling", "program": "dft", "known_error": "In our tests on three crystals of molecules or rare-gas atoms the refractive index was 6 to 9% too high, partly because their relaxed cells are denser than the measured ones."}, "notes": ["Local fields, which are strong in a molecule or a molecular ion, would lower the index most along its bonds, and can halve the birefringence, though they hardly changed a carbonate's.", "The onsets rest on HSE06's gap, which is too narrow in such crystals, and leave out excitons, which lower a real edge and so take back much of that error, or reverse it. In our two tests, that gap lay 0.3 and 0.4 eV above the measured edge of absorption.", "Coordinates of k are in the reciprocal axes of the conventional cell.", "The remaining notes are on the crystal's structure and ground state.", "In a crystal of molecules, the gap in r²SCAN+rVV10 was typically 35 to 45% narrower than by G₀W₀ in our tests."], "values": {"refractive_index_at_long_wavelengths": 1.71, "electronic_permittivity": 2.93, "refractive_index_at_589_nm": 1.75, "refractive_index_at_589_nm_by_polarisation": {"nearly perpendicular to the bc plane": 1.61, "along b": 1.78, "at 5° from c": 1.83}, "birefringence_at_long_wavelengths": 0.193, "birefringence_at_589_nm": 0.219, "abbe_number": 30, "onset_of_direct_absorption_at_1_per_μm_eV": 4.9, "onset_above_band_gap_eV": 0.04, "onset_of_direct_absorption_at_10_per_μm_eV": 4.97, "direct_absorption_at_589_nm_per_μm": 0, "efficiency_of_an_ideal_solar_cell_0.5_μm_thick_by_direct_absorption_percent": 0.0}, "structure": {"cell": {"a": 14.151, "b": 5.055, "c": 18.111, "beta": 105.34}, "sites": [["C", "4c", 0.0743, 0, 0.1235], ["C", "4c", 0.089, 0.428, 0.7129], ["C", "4c", 0.0951, 0.4377, 0.7906], ["C", "4c", 0.089, 0.9405, 0.2648], ["C", "4c", 0.1071, 0.8824, 0.4075], ["C", "4c", 0.1227, 0.8452, 0.1962], ["C", "4c", 0.1213, 0.9455, 0.0597], ["C", "4c", 0.1334, 0.78, 0.3364], ["C", "4c", 0.1347, 0.6216, 0.6795], ["C", "4c", 0.1338, 0.7903, 0.5505], ["C", "4c", 0.146, 0.6409, 0.8357], ["C", "4c", 0.1413, 0.6899, 0.4737], ["C", "4c", 0.1871, 0.8241, 0.7249], ["C", "4c", 0.192, 0.8326, 0.8025], ["H", "4c", -0.0034, 0.9469, 0.1035], ["H", "4c", 0.009, 0.9296, 0.2518], ["H", "4c", 0.0279, 0.913, 0.3958], ["H", "4c", 0.0501, 0.2684, 0.6776], ["H", "4c", 0.0613, 0.284, 0.8163], ["H", "4c", 0.0775, 0.2126, 0.1354], ["H", "4c", 0.1023, 0.5012, 0.4607], ["H", "4c", 0.1091, 0.1496, 0.2753], ["H", "4c", 0.1092, 0.5739, 0.3261], ["H", "4c", 0.1057, 0.6346, 0.1864], ["H", "4c", 0.1235, 0.4059, 0.581], ["H", "4c", 0.1412, 0.0759, 0.4234], ["H", "4c", 0.1271, 0.3492, 0.0375], ["H", "4c", 0.1497, 0.65, 0.8962], ["H", "4c", 0.2024, 0.8648, 0.2087], ["H", "4c", 0.2133, 0.7777, 0.3477], ["H", "4c", 0.219, 0.6437, 0.4803], ["H", "4c", 0.2234, 0.9728, 0.6995], ["H", "4c", 0.2322, 0.9913, 0.8373], ["H", "4c", 0.2461, 0.1828, 0.9734], ["O", "4c", 0.1344, 0.0277, 0.5662], ["O", "4c", 0.1403, 0.7174, 0.0414], ["O", "4c", 0.1756, 0.1328, 0.9599], ["N", "4c", 0.1298, 0.5949, 0.6011], ["N", "4c", 0.1423, 0.16, 0.0245]], "relaxed_in": "r²SCAN+rVV10", "starting_structure": "a measured one from the Crystallography Open Database"}, "ground_state": {"method": "r²SCAN+rVV10", "program": "dft", "energy_above_hull_meV_per_atom": 154, "magnetic_order": "none"}, "notes_on_the_results": {"notes": ["Every transition is moved up by 0.83 eV, which makes the least direct gap 4.90 eV, as in HSE06. The band gap in HSE06 is 4.85 eV, and without phonons nothing is absorbed between the two.", "The transition across r²SCAN+rVV10's least direct gap, at the zone-boundary point k = (1, 0, −0.5), is weak: its Kane energy 2|p|²/m is 0.20 eV, as a mean over polarisations. The first transition at that point whose mean Kane energy is 1 eV or more lies 0.26 eV higher. But absorption is strong just above that gap, so the transition across the least direct gap doesn't describe the edge.", "The polarisations' onsets lie close together: their spread, from where one reaches 1 per μm to where all do, is 0.05 eV.", "Up to 12 eV, the mean ε₂, smoothed by 0.1 eV, has peaks of 4.2 at 5.2 eV, 2.5 at 6.2 eV and 1.6 at 6.9 eV.", "The remaining notes are on the crystal's structure and ground state.", "Its volume ends 8% smaller than in the measured structure from which it began. The calculation leaves out thermal and zero-point expansion."]}, "run_times": {"this_property": ["HSE06 single point with band energies (78 atoms, 12 k-points, bands at 5 k-points): 44 s on 16 vCPUs (AMD EPYC).", "r²SCAN+rVV10 single point with independent-particle optics (78 atoms, 36 k-points, 271 bands, k·p interpolation between the k-points): 66 s on 16 vCPUs (AMD EPYC).", "r²SCAN+rVV10 single point with independent-particle optics (78 atoms, 36 k-points, 1 k-point for the optics, 110 empty bands): 49 s on 16 vCPUs (AMD EPYC).", "Together these used 42 vCPU-minutes."]}}